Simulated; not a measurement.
{"guest": "N", "face": "Ru(0001)", "about": "N on the face and between the atoms under it. That bears on whether it gathers at the face of a growing film of Ru, or is buried in it. The face was cut from the crystal with a = 2.71, c = 4.28 Å.", "coverage": "6 N atoms in the cell, or 10.5 on each nm². One goes under the face while the others stay on their sites.", "method": "Plane-wave PAW DFT in VASP 6.6.1, with its usual datasets at 450 eV. rev-vdW-DF2 made the structures, from the proposals of the learned potential PET-MAD. RPBE, BEEF-vdW and r²SCAN+rVV10 are single points on those, with all lengths scaled to each one's own lattice. The face is an ideal one, in a small cell with no other defect, and energies are electronic unless they say otherwise. The slab is Ru54, 10.6 Å thick with its lowest 18 atoms held, in a cell of 0.57 nm² by 24.2 Å. Its k-mesh is 3×3 for structures and 4×4 shifted for energies, which are extrapolated from a Gaussian smearing of 0.2 eV, and have a dipole correction. The slab's runs have no spin, and each state was tested for a magnet from one start in rev-vdW-DF2. Against rev-vdW-DF2's, lengths are +0.9% in RPBE, +0.8% in BEEF-vdW, -0.3% in r²SCAN+rVV10. A depth is measured from the surface that a ball of radius 4 Å traces as it rolls over the film's nuclei. An atom is on the face where that is negative, shallow down to 2.15 Å, and deep from there to 4.3 Å.", "search": "PET-MAD relaxed 64 layers on the lone atom's sites, and DFT 3 of them. The layer is the lowest whose atoms all stay apart and on the face. The atom that goes under is PET-MAD's most weakly bound, among those whose removal moves no other by over 0.9 Å, if there are any. PET-MAD relaxed 210 starts of that atom, on the face and under it, and found 35 minima that leave the other atoms on their sites. DFT relaxed the lowest few of each zone. A zone's state is the lowest that ended there. Any structure in which whole planes of the film had slid was set aside, even if lower, since these values are for the unfaulted film. PET-MAD then tried 96 bands between near minima, and 48 pushes of the atom. A top is the highest saddle that DFT converged on the lowest route that was found between two states, and was followed down on both sides. A route may begin at any site on the face whose depth is less than −0.8 Å, since moves along the face are taken to be easier. A lower state or route may exist, and a hop this near the face needn't have the bulk's barrier. Last, as a test, each buried state with a film atom over 0.6 Å off its clean site was shaken at random, by about 0.08 Å an atom, and relaxed again. One such shake can miss an unstable state.", "known_errors": ["Our check against measurements, mostly quoted ones, had only lone atoms in pure metals, with no halogen and only two on a lattice site. It added the interstitials' zero-point energies. For the deepest H's energy against the enthalpy of solution in the bulk, in 14 cases (H), rev-vdW-DF2 was off by a mean 0.11 eV (24% of their mean size), and by 21% in the changes between them, which met our mark. The first figure is 42% in RPBE, 52% in BEEF-vdW and 23% in r²SCAN+rVV10. For the face's state against the deepest, beside the enthalpy of segregation, in 15 cases (C, S, Si and H), rev-vdW-DF2 was off by a mean 0.29 eV (23% of their mean size), and by 56% in the changes between them, which missed our mark. The first figure is 25% in RPBE, 25% in BEEF-vdW and 30% in r²SCAN+rVV10. Those on a lattice site were off by 0.70 eV (50%) and 0.75 eV (79%), against measurements that we had marked beforehand as weak.", "For the barriers against measured ones, most of which are of diffusion in the bulk and were set beside the inner hop's, in 15 cases (C, H, N and O), rev-vdW-DF2 was off by a mean 0.24 eV (18% of their mean size), and by 34% in the changes between them, which missed our mark. The first figure is 17% in RPBE, 19% in BEEF-vdW and 19% in r²SCAN+rVV10.", "In random samples, the differences between a case's states and tops moved by a mean 0.01 eV (1% of their mean size) and at most 0.10 eV, in 174 cases, with two more k-points each way in rev-vdW-DF2. Lone atoms' formation energies then moved by a mean 0.01 eV (1% of their mean size) and at most 0.14 eV, in 171 cases. The Bader charges' grid wasn't tested.", "Our DFT code, a second code with its own datasets, differed on the energies between states and tops by a mean 0.02 eV (1% of their mean size) and at most 0.14 eV, in 122 cases, and in r²SCAN+rVV10 by a mean 0.02 eV (1% of their mean size) and at most 0.15 eV, in 122 cases. It didn't repeat the formation energies.", "On lattice sites, a larger slab moved those differences in rev-vdW-DF2 by a mean 0.11 eV (13% of their mean size) and at most 0.53 eV, in 18 cases, and the formation energies by a mean 0.09 eV (5% of their mean size) and at most 0.59 eV, in 20 cases.", "Between the atoms, a larger slab moved those differences in rev-vdW-DF2 by a mean 0.08 eV (4% of their mean size) and at most 0.37 eV, in 9 cases, and the formation energies by a mean 0.05 eV (4% of their mean size) and at most 0.20 eV, in 9 cases.", "With three times the starts, on the same potential, 1 of 119 states and 1 of 15 tops were new or over 0.05 eV lower."], "states": {"on the face": {"mean_formation_energy_eV": {"from": "NH3 less 3/2 H2, in the gas", "rev-vdW-DF2": 0.45, "RPBE": 0.84, "BEEF-vdW": 0.65, "r²SCAN+rVV10": 0.57, "range": "0.39 eV, 62% of their mean size", "signs": "agree"}, "in_rev-vdW-DF2": {"depth_Å": -1.44, "height_over_the_clean_face's_outermost_atoms_Å": 1.24, "nearest_neighbours_Å": {"Ru": [1.93, 1.93, 1.93]}, "nearest_other_guest_Å": 2.71, "bader_charge_e": -0.69, "largest_move_of_a_film_atom_Å": 0.12, "strain_energy_of_the_film_without_its_guests_on_the_structures_mesh_eV": 0.71, "wavenumbers_cm-1": "518 521 572", "it_and_its_neighbours_Å": "N 0.00 0.00 1.24; Ru 0.01 1.57 0.12; Ru 1.35 -0.79 0.12; Ru -1.36 -0.78 0.12; N -1.35 -2.35 1.24; N 2.71 0.00 1.24; N -1.35 2.35 1.24; N 4.06 2.35 1.24; N 0.00 4.69 1.24"}}, "shallow": {"energy_over_that_on_the_face_eV": {"rev-vdW-DF2": 0.51, "RPBE": 0.56, "BEEF-vdW": 0.48, "r²SCAN+rVV10": 0.46, "range": "0.10 eV, 20% of their mean size", "signs": "agree"}, "in_rev-vdW-DF2": {"depth_Å": 1.56, "height_over_the_clean_face's_outermost_atoms_Å": -1.12, "nearest_neighbours_Å": {"Ru": [1.88, 1.92, 1.92, 1.93]}, "nearest_other_guest_Å": 3.17, "bader_charge_e": -0.88, "largest_move_of_a_film_atom_Å": 0.77, "strain_energy_of_the_film_without_its_guests_on_the_structures_mesh_eV": 2.92, "wavenumbers_cm-1": "585 593 773", "it_and_its_neighbours_Å": "N 0.00 0.00 -1.12; Ru 0.03 0.13 0.76; Ru 0.00 -1.65 -2.09; Ru -1.45 0.82 -2.08; Ru 1.44 0.83 -2.10; N 1.61 1.06 1.42; N 1.15 -3.89 1.25; N -2.63 -1.67 1.23; N 2.70 -1.55 1.26; N -1.55 0.88 1.50"}}, "deep": {"energy_over_that_on_the_face_eV": {"rev-vdW-DF2": 1.01, "RPBE": 1.11, "BEEF-vdW": 1.03, "r²SCAN+rVV10": 1.04, "range": "0.10 eV, 10% of their mean size", "signs": "agree"}, "in_rev-vdW-DF2": {"depth_Å": 2.9, "height_over_the_clean_face's_outermost_atoms_Å": -3.03, "nearest_neighbours_Å": {"Ru": [1.99, 2.0, 2.02, 2.02, 2.03, 2.04]}, "nearest_other_guest_Å": 4.57, "bader_charge_e": -1.02, "largest_move_of_a_film_atom_Å": 0.24, "strain_energy_of_the_film_without_its_guests_on_the_structures_mesh_eV": 1.69, "wavenumbers_cm-1": "449 501 511", "it_and_its_neighbours_Å": "N 0.00 0.00 -3.03; Ru 1.46 -0.83 -1.96; Ru -0.02 1.70 -1.98; Ru -1.46 -0.85 -1.93; Ru 1.41 0.83 -4.22; Ru 0.00 -1.63 -4.23; Ru -1.43 0.83 -4.23; N -4.02 -0.61 1.28; N -0.15 1.55 1.27; N 0.10 -3.24 1.27; N 1.37 3.90 1.30; N 1.35 -0.77 1.30"}}}, "barriers": {"rates": "By transition-state theory for one atom, at kT/h over the highest in free energy of the top and the two states, with no tunnelling or count of equivalent paths. Only that atom vibrates, harmonically and as in rev-vdW-DF2, with modes under 50 cm⁻¹ raised to that. At a top it has the two modes across its own motion.", "°C": [200, 300, 400], "from the face to the shallow state": {"route": "PET-MAD's route has 2 saddles, of which DFT tried the highest 2. DFT tried the tops of 3 routes.", "inward": {"barrier_eV": {"rev-vdW-DF2": 1.89, "RPBE": 1.75, "BEEF-vdW": 1.72, "r²SCAN+rVV10": 1.87, "range": "0.17 eV, 9% of their mean size"}, "rev-vdW-DF2_zero_point_change_to_the_top_eV": -0.01, "rev-vdW-DF2_prefactor_at_300_°C_per_s": "7.2e+12", "log10_rate_constant_per_s": {"rev-vdW-DF2": [-7.2, -3.7, -1.2], "RPBE": [-5.7, -2.4, -0.1], "BEEF-vdW": [-5.3, -2.1, 0.1], "r²SCAN+rVV10": [-6.9, -3.5, -1.0], "range": [1.9, 1.6, 1.3]}}, "outward": {"barrier_eV": {"rev-vdW-DF2": 1.39, "RPBE": 1.2, "BEEF-vdW": 1.24, "r²SCAN+rVV10": 1.41, "range": "0.21 eV, 16% of their mean size"}, "rev-vdW-DF2_zero_point_change_to_the_top_eV": -0.03, "rev-vdW-DF2_prefactor_at_300_°C_per_s": "9.1e+12", "log10_rate_constant_per_s": {"rev-vdW-DF2": [-1.5, 1.1, 2.9], "RPBE": [0.5, 2.8, 4.3], "BEEF-vdW": [0.1, 2.4, 4.0], "r²SCAN+rVV10": [-1.7, 0.9, 2.7], "range": [2.2, 1.9, 1.6]}}, "top_in_rev-vdW-DF2": {"depth_Å": -0.28, "height_over_the_clean_face's_outermost_atoms_Å": 0.33, "nearest_neighbours_Å": {"Ru": [1.82, 1.88, 1.91]}, "nearest_other_guest_Å": 2.89, "bader_charge_e": -0.89, "largest_move_of_a_film_atom_Å": 1.24, "strain_energy_of_the_film_without_its_guests_on_the_structures_mesh_eV": 3.54, "wavenumbers_cm-1": "602 785", "it_and_its_neighbours_Å": "N 0.00 0.00 0.33; Ru 0.13 1.63 1.13; Ru 1.43 -1.21 0.11; Ru -1.44 -1.20 -0.02; N 1.84 2.38 1.52; N 1.24 -2.79 1.18; N -2.67 -0.54 1.27; N 2.79 -0.40 1.28; N -1.66 2.05 1.58"}, "minima_on_its_two_sides_in_rev-vdW-DF2": {"outer": {"is": "on the face", "depth_Å": -1.45, "eV_against_the_top_on_the_structures_mesh": -1.56}, "inner": {"is": "shallow", "depth_Å": 0.47, "eV_against_the_top_on_the_structures_mesh": -0.94}}}, "from the shallow state to the deep state": {"route": "PET-MAD's route has 5 saddles, of which DFT tried the highest 4. DFT tried the tops of 3 routes.", "inward": {"barrier_eV": {"rev-vdW-DF2": 1.65, "RPBE": 1.58, "BEEF-vdW": 1.57, "r²SCAN+rVV10": 1.74, "range": "0.17 eV, 10% of their mean size"}, "rev-vdW-DF2_zero_point_change_to_the_top_eV": -0.03, "rev-vdW-DF2_prefactor_at_300_°C_per_s": "8.6e+12", "log10_rate_constant_per_s": {"rev-vdW-DF2": [-4.4, -1.3, 0.8], "RPBE": [-3.6, -0.7, 1.4], "BEEF-vdW": [-3.6, -0.6, 1.4], "r²SCAN+rVV10": [-5.3, -2.1, 0.2], "range": [1.7, 1.5, 1.2]}}, "outward": {"barrier_eV": {"rev-vdW-DF2": 1.15, "RPBE": 1.02, "BEEF-vdW": 1.03, "r²SCAN+rVV10": 1.16, "range": "0.14 eV, 13% of their mean size"}, "rev-vdW-DF2_zero_point_change_to_the_top_eV": 0.0, "rev-vdW-DF2_prefactor_at_300_°C_per_s": "5.9e+12", "log10_rate_constant_per_s": {"rev-vdW-DF2": [0.5, 2.7, 4.2], "RPBE": [1.9, 3.8, 5.1], "BEEF-vdW": [1.8, 3.7, 5.1], "r²SCAN+rVV10": [0.4, 2.5, 4.1], "range": [1.5, 1.3, 1.0]}}, "top_in_rev-vdW-DF2": {"depth_Å": 2.78, "height_over_the_clean_face's_outermost_atoms_Å": -2.81, "nearest_neighbours_Å": {"Ru": [1.84, 1.85, 1.87]}, "nearest_other_guest_Å": 4.35, "bader_charge_e": -0.92, "largest_move_of_a_film_atom_Å": 0.4, "strain_energy_of_the_film_without_its_guests_on_the_structures_mesh_eV": 2.67, "wavenumbers_cm-1": "699 777", "it_and_its_neighbours_Å": "N 0.00 0.00 -2.81; Ru -0.02 -0.84 -4.44; Ru -1.56 0.11 -1.82; Ru 1.55 0.14 -1.78; N 2.79 2.59 1.30; N 2.52 -2.37 1.32; N -1.27 -0.06 1.36; N 4.06 0.10 1.38; N -0.01 2.41 1.37"}, "minima_on_its_two_sides_in_rev-vdW-DF2": {"outer": {"is": "deep", "depth_Å": 2.68, "eV_against_the_top_on_the_structures_mesh": -0.67}, "inner": {"is": "deep", "depth_Å": 2.9, "eV_against_the_top_on_the_structures_mesh": -1.13}}}}, "doubts": ["Some of these results are doubtful; see the notes after them."], "notes_on_the_results": {"doubts": ["The state on the face isn't the lowest that was found. A structure with two guests bonded lies 0.41 eV lower, in rev-vdW-DF2 on the structures' mesh, and such structures weren't sought for themselves."]}, "run_times": ["rev-vdW-DF2 single points on a crystal at several volumes in VASP (2 atoms): 370 s on 16 vCPUs (AMD EPYC).", "RPBE single points on a crystal at several volumes in VASP (2 atoms): 45 s on 16 vCPUs (AMD EPYC).", "BEEF-vdW single points on a crystal at several volumes in VASP (2 atoms): 384 s on 16 vCPUs (AMD EPYC).", "r²SCAN+rVV10 single points on a crystal at several volumes in VASP (2 atoms): 132 s on 16 vCPUs (AMD EPYC).", "a search with the learned potential PET-MAD, 9 runs (54 to 60 atoms): 5 to 4,624 s each on 16 vCPUs (AMD EPYC, Intel Xeon).", "rev-vdW-DF2 relaxation of a slab in VASP, with the learned potential PET-MAD choosing the steps, 20 runs (54 to 60 atoms): 959 to 2,758 s each on 16 vCPUs (AMD EPYC, Intel Xeon).", "rev-vdW-DF2 single point on a slab in VASP, with Bader's charges by critic2, 9 runs (54 to 60 atoms): 590 to 1,081 s each on 16 vCPUs (AMD EPYC, Intel Xeon).", "RPBE, BEEF-vdW and r²SCAN+rVV10 single points on a slab in VASP, 6 runs (54 to 60 atoms): 3,541 to 6,448 s each on 16 vCPUs (AMD EPYC, Intel Xeon).", "rev-vdW-DF2 test for spin in VASP (54 atoms): 2,623 s on 16 vCPUs (AMD EPYC).", "rev-vdW-DF2 test for spin, force constants of a guest, and single point without it in VASP, 6 runs (60 atoms): 2,710 to 4,337 s each on 16 vCPUs (AMD EPYC, Intel Xeon).", "rev-vdW-DF2 search for a saddle in VASP, with the learned potential PET-MAD choosing the steps, 13 runs (60 atoms): 1,610 to 3,619 s each on 16 vCPUs (AMD EPYC, Intel Xeon).", "rev-vdW-DF2 relaxations from a saddle's two sides in VASP, with the learned potential PET-MAD choosing the steps, 3 runs (60 atoms): 2,995 to 3,665 s each on 16 vCPUs (AMD EPYC, Intel Xeon).", "rev-vdW-DF2 relaxation of a molecule, and its single points in four functionals, in VASP, 2 runs (2 to 4 atoms): 132 to 197 s each on 16 vCPUs (AMD EPYC, Intel Xeon)."]}